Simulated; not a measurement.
{"formula": "Mg2Cd3TeS4", "space_group": "I-4m2", "property": "point defect", "of": {"defect": "S on Te's site"}, "method": {"name": "r²SCAN+rVV10 supercell at one k-point, searched from several starting structures in PBEsol, corrected for its size, and set against HSE06's band edges", "program": "VASP 6.6.1, with our DFT code for the band edges and the permittivity, and pydefect 0.10.1 for the correction"}, "notes": ["Charges from +2 to −2 were calculated, in a supercell of 90 atoms whose images lie 12.6 Å apart. There, at one mean-value k-point, away from Γ, VASP relaxed 16 defect structures with PBEsol, and then, with r²SCAN+rVV10, the best at each charge that the defect held. A relaxation stops, often at its first step in the second functional, once it is predicted to gain under 4 meV more in the first or 8 meV in the second, and that gain is counted. One that runs out of steps may have up to 50 meV left. The size correction (after Kumagai and Oba) uses a static permittivity of 8.2 to 8.3 by axis.", "An electron that might trap itself beside it wasn't sought. Only the nearest neighbours are listed, so longer bonds may be left out.", "The remaining notes are on the crystal's structure and ground state.", "The gap in r²SCAN+rVV10 is typically 20 to 30% too narrow, by our tests."], "caution": "Some of these results are doubtful; see the notes after them.", "values": {"host_band_gap_eV": 1.77, "stable_charges": [0], "transition_levels": [], "formation_energy_with_fermi_level_at_valence_band_top_eV": {"0": -0.2}, "formation_energy_with_fermi_level_in_mid_gap_eV": -0.2, "growth_for_these_energies": {"favours_the_defect": "most", "chemical_potentials_from_elements_at_0_K_eV": {"S": -0.54, "Te": 0.0}, "in_equilibrium_with": ["the phases into which the crystal would decompose, in its place", "solid CdS from the Materials Project", "solid CdTe from the Materials Project"]}}, "structure": {"cell": {"a": 4.211, "c": 28.906}, "sites": [["Mg", "4e", 0, 0, 0.4066], ["Cd", "2a", 0, 0, 0], ["Cd", "4e", 0, 0, 0.1875], ["Te", "2c", 0, 0.5, 0.25], ["S", "4f", 0, 0.5, 0.0495], ["S", "4f", 0, 0.5, 0.6375]], "relaxed_in": "r²SCAN+rVV10", "starting_structure": "a calculated one, made by putting other elements into a structure from the Materials Project or the Crystallography Open Database and relaxing it with the learned potential PET-OMat"}, "ground_state": {"method": "r²SCAN+rVV10", "program": "our DFT code", "energy_above_hull_meV_per_atom": 51, "magnetic_order": "none"}, "notes_on_the_results": {"notes": ["Its formation energy is below zero at every Fermi level, so either the crystal takes up this defect in bulk, or a competing phase that would limit it isn't listed.", "Aligned by the mean electrostatic potential, HSE06's valence-band top lies 0.26 eV below r²SCAN+rVV10's, and its conduction-band bottom 0.18 eV above r²SCAN+rVV10's, whose gap is 1.32 eV with the supercell's settings. These values leave out spin–orbit coupling, which narrows the ground state's gap by 0.09 eV. Unless it is said below, a deep level stays put while those edges move, so its depth changes by that edge's shift.", "The defect is neutral at every Fermi level, with no level in the gap.", "At a charge of 0, it has 4 Cd at 2.56 Å, where Te had 4 Cd at 2.77 Å.", "These energies put the crystal 51 meV per atom above its competing phases of other formulas, so it is taken as level with them, which narrows the chemical potentials' range or fixes them.", "With the Fermi level at the valence-band top, the formation energy is 2.33 eV at a charge of +2. By these runs that charge is never stable, and in a larger cell the defect may not keep it.", "No growth is in equilibrium with so unstable a crystal. Its own atoms' chemical potentials are on average 0.05 eV higher than those that are used, and one element's may be many times that, which would shift the formation energies, but not the levels."], "on_the_method": {"known_error": "This sort of defect wasn't checked systematically, but donors' levels deeper than 0.1 eV were 0.4 eV from measured ones on average, and anion vacancies' 0.6 eV; formation energies were 0.5 eV off for Schottky and Frenkel pairs, nearly all in halides, and a like calculation of neutral oxygen vacancies was 0.8 eV off."}}, "run_times": {"this_property": ["Our DFT code, r²SCAN single point, 2 runs (10 atoms): 8 s (49 k-points) and 33 s (243 k-points) on 4 vCPUs (Intel Xeon).", "Our DFT code, r²SCAN single point with band energies, 2 runs (10 atoms, 49 k-points): 5 s (bands at 8 k-points) and 15 s (bands at 34 k-points) on 4 vCPUs (AMD EPYC).", "Our DFT code, HSE06 single point with band energies (10 atoms, 81 k-points, bands at 1 k-point): 97 s on 16 vCPUs (AMD EPYC).", "Our DFT code, r²SCAN single point with band energies (10 atoms, 81 k-points, bands at 4 k-points): 11 s on 4 vCPUs (AMD EPYC).", "Our DFT code, r²SCAN DFPT Γ-point phonons, permittivity and Born charges with their ground state (10 atoms, 81 k-points, 200-point k-mesh for the density and further k-points of its own for the field's response): 67 s on 16 vCPUs (AMD EPYC).", "pydefect, finite-size charge corrections, 15 runs: 2 to 5 s each on 4 vCPUs (AMD EPYC), summing to 45 s.", "Its runs, timed or not, include those on the perfect crystal, and any on an element, but not those behind its hull of competing phases."]}}